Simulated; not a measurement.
{"formula": "YIn2AlS6", "space_group": "C2/c", "property": "phonon spectrum", "method": {"name": "harmonic phonons by finite displacements in r²SCAN+rVV10", "program": "The DFT code for the forces and phonopy 4.13 for the interpolation, with our own scripts for the force constants and sums", "known_error": "In our tests of r²SCAN on insulators without moments, the highest optical frequency at Γ, without any longitudinal shift, was typically 1.3% from the measured one (91 crystals) and the entropy at 298 K 1.2% (62), with nine in ten within about 6 and 4%, but one soft polar mode was 30% too low."}, "notes": ["The force constants are from frozen waves at 6 distinct wavevectors, on a superlattice that is at least 13 Å across.", "The LO–TO splitting is from Born charges and ε∞ found by perturbation theory with r²SCAN.", "The optical frequencies at Γ are without the shift of the longitudinal modes.", "The sums over the modes are given whether or not the crystal survives to each temperature, and leave out anharmonicity and thermal expansion.", "An instability between the calculated wavevectors could be missed, as could a weak one to a uniform strain.", "The Debye temperature is that of a Debye spectrum with the same mean frequency, and can lie far from the usual one, which rests on the sound waves.", "The dispersion's lines are in the reciprocal axes of the conventional cell, and run from Γ up to the wave that doubles the primitive cell. A point with * is interpolated, which is least sure for the lowest branches, and can make a real mode imaginary. At ζ = 0 the longitudinal modes have their shift for that direction.", "Wavevectors q are in the reciprocal axes of the conventional cell.", "The remaining notes are on the crystal's structure and ground state.", "The gap in r²SCAN+rVV10 is typically 20 to 30% too narrow, by our tests."], "values": {"has_imaginary_modes": false, "highest_frequency_cm-1": 504, "optical_frequencies_at_gamma_cm-1": [41, 59, 66, 68, 68, 72, 80, 83, 83, 86, 94, 99, 111, 113, 116, 117, 125, 168, 171, 176, 184, 187, 188, 198, 199, 204, 208, 213, 219, 222, 227, 229, 241, 247, 249, 259, 259, 262, 268, 273, 279, 287, 289, 303, 308, 324, 324, 332, 334, 367, 375, 400, 402, 402, 412, 480, 484], "highest_longitudinal_frequency_at_gamma_cm-1": 504, "frequencies_at_zone_boundary_cm-1": {"q = (1, 0, 0)": [35, 38, 44, 46, 50, 62, 62, 73, 73, 78, 87, 89, 101, 101, 107, 109, 117, 117, 119, 121, 146, 165, 180, 182, 184, 190, 191, 196, 205, 206, 215, 220, 224, 228, 235, 247, 248, 254, 254, 262, 263, 275, 275, 277, 291, 294, 295, 316, 324, 330, 330, 337, 367, 375, 397, 404, 414, 428, 482, 487], "q = (1/2, 1/2, 0)": [35, 38, 39, 46, 48, 64, 64, 68, 71, 75, 82, 93, 99, 100, 104, 105, 111, 115, 120, 127, 159, 160, 180, 184, 186, 188, 199, 204, 207, 208, 214, 214, 228, 229, 230, 246, 249, 257, 261, 262, 266, 267, 275, 279, 288, 291, 302, 312, 322, 327, 332, 334, 372, 374, 398, 404, 409, 429, 484, 485], "q = (0, 0, 1/2)": [38, 38, 55, 55, 62, 62, 66, 66, 76, 76, 85, 85, 99, 99, 111, 111, 113, 113, 132, 132, 158, 158, 170, 170, 186, 186, 193, 193, 206, 206, 209, 209, 228, 228, 242, 242, 252, 252, 262, 262, 271, 271, 281, 281, 284, 284, 319, 319, 323, 323, 343, 343, 367, 367, 398, 398, 409, 409, 491, 491], "q = (1/2, 1/2, 1/2)": [42, 44, 50, 53, 59, 64, 66, 74, 75, 79, 84, 84, 100, 103, 105, 107, 117, 118, 122, 135, 155, 158, 166, 170, 179, 190, 195, 196, 199, 207, 215, 215, 221, 236, 243, 243, 251, 255, 259, 263, 269, 273, 275, 279, 279, 290, 318, 319, 324, 328, 338, 342, 367, 367, 399, 403, 408, 412, 490, 491], "q = (1, 0, 1/2)": [46, 46, 54, 54, 55, 55, 68, 68, 80, 80, 86, 86, 102, 102, 109, 109, 117, 117, 131, 131, 157, 157, 171, 171, 182, 182, 188, 188, 206, 206, 212, 212, 233, 233, 250, 250, 251, 251, 260, 260, 273, 273, 274, 274, 282, 282, 316, 316, 329, 329, 338, 338, 366, 366, 404, 404, 412, 412, 489, 489]}, "dispersion_cm-1": {"(ζ, 0, 0)": {"ζ = 0": [0, 0, 0, 41, 59, 66, 68, 68, 72, 82, 83, 83, 86, 94, 111, 113, 116, 117, 125, 129, 168, 171, 179, 187, 188, 188, 198, 199, 204, 213, 219, 221, 227, 229, 233, 245, 247, 259, 259, 262, 268, 269, 273, 279, 287, 289, 303, 308, 324, 324, 332, 334, 367, 375, 400, 402, 402, 429, 484, 487], "ζ = 1/2*": [32, 33, 41, 50, 55, 59, 60, 67, 72, 79, 80, 85, 96, 106, 108, 110, 113, 114, 119, 127, 158, 170, 173, 182, 183, 193, 196, 200, 205, 208, 215, 226, 228, 229, 232, 247, 249, 256, 260, 261, 264, 270, 273, 278, 288, 290, 301, 313, 323, 325, 331, 336, 367, 374, 396, 407, 409, 428, 483, 487], "ζ = 1": [35, 38, 44, 46, 50, 62, 62, 73, 73, 78, 87, 89, 101, 101, 107, 109, 117, 117, 119, 121, 146, 165, 180, 182, 184, 190, 191, 196, 205, 206, 215, 220, 224, 228, 235, 247, 248, 254, 254, 262, 263, 275, 275, 277, 291, 294, 295, 316, 324, 330, 330, 337, 367, 375, 397, 404, 414, 428, 482, 487]}, "(0, ζ, 0)": {"ζ = 0": [0, 0, 0, 41, 59, 66, 68, 68, 72, 80, 83, 83, 86, 94, 99, 111, 113, 116, 117, 125, 171, 176, 179, 184, 187, 188, 198, 203, 204, 208, 213, 219, 222, 227, 229, 241, 249, 253, 259, 262, 266, 268, 276, 279, 287, 291, 303, 308, 324, 332, 334, 336, 375, 376, 402, 402, 412, 429, 480, 484], "ζ = 1/2*": [17, 29, 43, 47, 55, 58, 63, 70, 73, 75, 82, 87, 96, 96, 101, 110, 115, 117, 120, 125, 157, 169, 174, 185, 189, 194, 196, 198, 207, 209, 210, 213, 224, 228, 232, 247, 250, 252, 253, 264, 266, 271, 276, 277, 289, 293, 299, 312, 324, 327, 333, 339, 372, 375, 399, 403, 414, 429, 481, 486], "ζ = 1": [35, 38, 44, 46, 50, 62, 62, 73, 73, 78, 87, 89, 101, 101, 107, 109, 117, 117, 119, 121, 146, 165, 180, 182, 184, 190, 191, 196, 205, 206, 215, 220, 224, 228, 235, 247, 248, 254, 254, 262, 263, 275, 275, 277, 291, 294, 295, 316, 324, 330, 330, 337, 367, 375, 397, 404, 414, 428, 482, 487]}, "(0, 0, ζ)": {"ζ = 0": [0, 0, 0, 41, 59, 66, 68, 68, 72, 81, 83, 83, 86, 94, 102, 111, 113, 116, 117, 125, 168, 171, 176, 187, 187, 188, 198, 199, 204, 209, 213, 219, 223, 227, 229, 243, 247, 259, 259, 262, 268, 273, 279, 286, 287, 289, 306, 308, 324, 332, 334, 344, 367, 375, 400, 402, 402, 412, 484, 504], "ζ = 1/4*": [26, 29, 47, 51, 57, 61, 67, 72, 77, 78, 80, 81, 89, 102, 105, 106, 110, 120, 121, 125, 165, 167, 177, 179, 182, 189, 195, 200, 202, 203, 215, 215, 224, 227, 234, 247, 251, 256, 259, 263, 266, 269, 279, 285, 286, 288, 312, 314, 323, 328, 338, 343, 366, 372, 398, 400, 406, 411, 486, 499], "ζ = 1/2": [38, 38, 55, 55, 62, 62, 66, 66, 76, 76, 85, 85, 99, 99, 111, 111, 113, 113, 132, 132, 158, 158, 170, 170, 186, 186, 193, 193, 206, 206, 209, 209, 228, 228, 242, 242, 252, 252, 262, 262, 271, 271, 281, 281, 284, 284, 319, 319, 323, 323, 343, 343, 367, 367, 398, 398, 409, 409, 491, 491]}}, "density_of_states": {"bin_width_cm-1": 40, "percent_of_modes": [2, 14, 14, 4, 12, 11, 15, 7, 7, 5, 5, 0, 3]}, "mean_frequency_cm-1": 214, "mean_frequency_by_element_cm-1": {"Y": 132, "In": 119, "Al": 324, "S": 241}, "debye_temperature_of_the_mean_frequency_K": 410, "widest_gap_cm-1": 45, "branch_groups": [{"branches": 20, "range_cm-1": [0, 135], "kinetic_energy_percent": {"In": 47, "S": 29, "Y": 18}}, {"branches": 32, "range_cm-1": [146, 345], "kinetic_energy_percent": {"S": 81}}, {"branches": 2, "range_cm-1": [365, 376], "kinetic_energy_percent": {"S": 93}}, {"branches": 4, "range_cm-1": [395, 435], "kinetic_energy_percent": {"Al": 52, "S": 46}}, {"branches": 2, "range_cm-1": [480, 504], "kinetic_energy_percent": {"Al": 65, "S": 34}}], "zero_point_energy_meV_per_atom": 39.8, "vibrational_free_energy_meV_per_atom": {"50 K": 39, "100 K": 35, "200 K": 19, "298 K": -8, "600 K": -132, "1000 K": -354}, "vibrational_entropy_J_per_K_mol_atoms": {"50 K": 3.8, "100 K": 10.3, "200 K": 21.9, "298 K": 30.4, "600 K": 46.8, "1000 K": 59.3}, "isochoric_heat_capacity_J_per_K_mol_atoms": {"50 K": 6.2, "100 K": 13.0, "200 K": 20.0, "298 K": 22.4, "600 K": 24.3, "1000 K": 24.7}, "isochoric_specific_heat_at_298_K_J_per_g_K": 0.416, "mean_on_site_force_constant_N_per_m": {"Y": 122, "In": 145, "Al": 200, "S": 128}, "rms_displacement_along_one_axis_at_298_K_Å": {"Y": 0.123, "In": 0.117, "Al": 0.105, "S": 0.113}, "rms_displacement_along_one_axis_at_0_K_Å": {"Y": 0.046, "In": 0.043, "Al": 0.053, "S": 0.054}, "rms_displacement_by_axis_at_298_K_Å": {"Y": {"a": 0.155, "b": 0.105, "c": 0.098}, "In": {"a": 0.124, "b": 0.11, "c": 0.12}, "Al": {"a": 0.106, "b": 0.104, "c": 0.102}, "S": {"a": 0.115, "b": 0.113, "c": 0.117}}}, "structure": {"cell": {"a": 11.855, "b": 13.135, "c": 6.74, "beta": 111.67}, "sites": [["Y", "4e", 0, 0.0985, 0.25], ["In", "8f", 0.1224, 0.4131, 0.1566], ["Al", "4e", 0, 0.8272, 0.25], ["S", "8f", 0.1215, 0.2287, 0.0741], ["S", "8f", 0.1192, 0.411, 0.526], ["S", "8f", 0.1295, 0.0659, 0.6726]], "relaxed_in": "r²SCAN+rVV10", "starting_structure": "a calculated one from the Alexandria database"}, "ground_state": {"method": "r²SCAN+rVV10", "program": "dft", "energy_above_hull_meV_per_atom": 91, "magnetic_order": "none"}, "notes_on_the_results": {"notes": ["The zone's boundary is listed only where a wave doubles the cell. The softest mode there has 71% of its kinetic energy on In and 20% on S. In moves furthest."]}, "run_times": {"this_property": ["r²SCAN+rVV10 single point, 142 runs: from 10 s (20 atoms, 64 k-points) to 87 s (40 atoms, 32 k-points) on 16 vCPUs, summing to 82 min.", "r²SCAN DFPT permittivity and Born charges with their ground state (20 atoms, 36 k-points, further k-points of its own for the field's response): 52 s on 16 vCPUs (Intel Xeon).", "phonopy, phonon spectrum and thermal properties from given force constants (20 atoms): 5 s on 4 vCPUs (AMD EPYC).", "phonopy, phonon density of states from given force constants (20 atoms): 3 s on 4 vCPUs (AMD EPYC).", "phonopy, phonon dispersion from given force constants (20 atoms): 2 s on 4 vCPUs (AMD EPYC).", "Together these used 22 vCPU-hours."]}}